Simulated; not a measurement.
{"subject": "A step of wet etching: the Ti–N bond of Ti(OH)₃–NHTi(OH)₃, attacked in water by H₂SO₄, with 3 further water molecules", "context": "The cluster is a free molecule that stands for one site of the oxidised surface of a nitride of Ti, with no lattice to hold it. A metal starts with at most four neighbours here, fewer than it has in many solids, and so may react far more easily than its film. Its levels include its uptake of water, which is taken to be fast, so they aren't like for like with a nonmetal's. It can take up only the case's own few waters, which it shares with any second metal, so it may still have too few. The etchant is met in hot sulfuric acid. Clusters and etchants are crossed systematically, so this needn't be a workable etch, and one step's rate isn't a film's etch rate.", "cluster_smiles": "[OH][Ti]([OH])([OH])[NH:2][Ti:1]([OH])([OH])[OH]", "etchant_smiles": "[OH:3]S(O)(=O)=O", "numbered_atoms": "1 is the centre, 2 leaves it, and 3 or an atom like it attacks. Protons on N, O, S and halogens are free to move, so the names are of the starting forms.", "total_charge": 0, "method": {"search": "A learned potential (OrbMol-v2), with a correction for the solvent that we fitted to DFT, searched at random for the complexes, intermediates and saddles, with protons passing directly or by way of the other molecules. It kept only paths on which the named etchant breaks the named bond, though a water may bind the centre too, and which leave the cluster's other bonds whole. So an attack by another of the molecules, on another bond or on a capping group may be faster. It also left out structures with a further bridge to a metal, which can be much lower. Most of that search ran on a quicker network that we taught to copy the potential, which then refined the lowest. A second search tried more of the waters on each metal, and other ways of sharing them and their protons, at the minima and saddles of the likelier paths, and a third did so again at those that then seemed to decide the barrier. DFT converged those that seemed clearly lower, and ωB97M-V chose among them. B3LYP-D4 binds each of a metal's ligands about 10 kJ/mol more weakly than ωB97M-V. That, and its liking for H₃O⁺, were then allowed for in choosing those forms, the paths and the side wells. All structures are closed shells, so no path by way of radicals, or of the solid's own electrons and holes, was searched.", "structures_and_vibrations": "B3LYP-D4 in PySCF, in a C-PCM continuum of water with SMD's radii (but at least 2 Å for metals), then converged the lowest candidates, followed each saddle downhill to both its ends by relaxations in short steps, and gave the vibrations, by differences of its forces. Its basis is def2-SVP on H to F, and def2-TZVP on heavier atoms without the main groups' f functions, with diffuse functions on N, chalcogens and halogens. Every structure, vibration and energy here is from DFT or beyond. ", "energies": "Final energies are single points by PySCF, in the def2-TZVPD basis with density fitting, in SMD's continuum of water at 25 °C, with SMD18's radii for Br and I and at least 2 Å for each metal. Elements past Kr have def2's scalar-relativistic core potentials, and there is no other relativity, no spin–orbit coupling and no counterpoise correction. The second continuum is C-PCM, with 1.2 times the van der Waals radii (1.32 Å for H, and at least 2.4 Å for metals) and no surface tensions. The values in a vacuum are on the same structures. There most ions with two or more negative charges don't bind their last electrons, which only the basis holds in. CCSD(T) is a composite estimate of its basis limit in a vacuum, with ωB97M-V's solvation energy added: Hartree–Fock in quadruple zeta, MP2's correlation extrapolated from triple and quadruple zeta (both by PySCF), and Psi4's DLPNO-CCSD(T) less its local MP2 in triple zeta, with its normal cut-offs, but for a tight one on pairs and looser ones on triples. The bases are jun-cc-pV(n+d)Z for H, B to F and Al to Cl, cc-pwCVnZ for the d block, and aug-cc-pwCVnZ less its highest diffuse shell for the heavier p block, with core potentials from Cu on. The d block's outer cores and the heavier p block's d shells are correlated, and other cores are frozen. On 14 small reactions of ours, the local approximation was 0.014 eV (0.6% of their mean size) from canonical CCSD(T) on average, and at most 0.04 eV (3%), and bound every complex a little too weakly.", "charges_and_bond_orders": "Charges, Wiberg's bond orders (both in intrinsic atomic orbitals) and frontier levels are ωB97M-V's in SMD. Atoms are numbered by their lines in that point's own structure, and angles are in degrees.", "free_energies": "A free energy adds to each method's energy the zero-point and thermal terms of a rigid rotor and harmonic oscillator, with Grimme's free-rotor entropy for soft modes, at 1 mol/L. Each state is the lowest arrangement that was found for it, with no symmetry number or entropy of conformers, so values are for one bond. Changes of conformer and of hydrogen bonds, the moves of protons away from an intermediate's centre or within the reactants' and products' complexes, and a metal's uptake of water are all taken to be fast.", "barriers_and_rates": "The barrier is the largest rise in free energy along the path, from the separate reactants, their complex, or any intermediate that is reached before that rise's top. B3LYP-D4, with estimated thermal terms, judges which minima off the path are so reached. But where such a minimum seemed deep enough to raise the barrier, and its way in lay within about 30 kJ/mol of that top, ωB97M-V at 25 °C settles it for all methods. Every method's barrier is along the path that is lowest by ωB97M-V, which needn't be its own lowest. Rates are Eyring's, with no tunnelling or recrossing. The continuum is that of pure water at 25 °C at every temperature, which is a rough stand-in for a hot or concentrated bath, and its own entropy is counted in the energy. Bringing molecules together costs a gas's entropy here, so a barrier from the separate reactants probably grows too fast with temperature, by roughly 15 kJ/mol in 100 K, and these rates give no reliable activation energy."}, "known_errors": "These calculations missed their check against measurements, in every method. On 31 measured rates of molecules in water, ωB97M-V's barriers are 13 kJ/mol (17%) off on average, which is over a hundredfold in rate. It orders 49 of 53 clearly different pairs of molecules' rates rightly, but its differences are about as far off as the measured ones are large. Against 19 etch rates of Si, Ge and their compounds, each taken as one site's barrier, it's 27 kJ/mol (30%) off, and orders only 16 of 21 clear pairs rightly, so it doesn't predict selectivities. Its 22 activation energies are 30 kJ/mol (51%) too low on average. No molecule tested an oxidation, fluoride's attack on Si, or any bond of Si or Ge but Si–O, and nothing tested HfO₂, ZrO₂, a low-k film or any III–V compound but AlN. For metals, ωB97M-V's barriers are 15 kJ/mol (29%) too low on average for eight exchanges on dissolved Al and Ga. Against nine etch rates of metals' oxides they are 44 (54%) too low, and order only 8 of 14 clear pairs rightly. In our own tests, three new searches in place of the one, with an earlier and less thorough way of following them up, moved 102 barriers by 4 kJ/mol (6%) on average, 13 of them by over 10, and by at most 26. Converging and vibrating the structures again in a triple-zeta basis on every atom moved 21 smaller cases' barriers by 1.2 kJ/mol (1.4%) on average, and by at most 4. The forces leave out the grid's response. Adding it, on a finer grid, moved 34 structures' free energies by 0.3 kJ/mol on average (0.4% of a typical barrier), and by at most 3.", "separate_reactants": {"about": "The zero of every level is the cluster alone at 1 mol/L, and the etchant together with its waters at 1 mol/L, each in the continuum. That leaves out the coming together of HSO₄⁻ and H₃O⁺ from a dilute bath, whose free energy is +21 kJ/mol by ωB97M-V at 1 mol/L, from three waters round each. The cluster's form has NH₂(Ti)(Ti) and O(Ti) in place of the named form's NH(Ti)(Ti) and OH(Ti), since none was found that is clearly lower by ωB97M-V. Its metal has taken up no more water there, so the other levels include any that it then binds.", "cluster": {"centre": "Ti6", "centre's_charge": 1.41, "centre's_neighbours": [{"atoms": "Ti6–N5", "group": "NH₂(Ti), which leaves", "length_ang": 2.113, "bond_order": 0.47, "charge": -0.95, "hydrogen_bonds_accepted": 0}, {"atoms": "Ti6–O7", "group": "OH", "length_ang": 1.856, "bond_order": 0.87, "charge": -0.85, "hydrogen_bonds_accepted": 0, "angle_from_the_leaving_atom": 108}, {"atoms": "Ti6–O8", "group": "O", "length_ang": 1.656, "bond_order": 1.83, "charge": -0.77, "hydrogen_bonds_accepted": 0, "angle_from_the_leaving_atom": 107}, {"atoms": "Ti6–O9", "group": "OH", "length_ang": 1.886, "bond_order": 0.77, "charge": -0.84, "hydrogen_bonds_accepted": 1, "angle_from_the_leaving_atom": 105}], "highest_filled_eV": -11.114, "lowest_empty_eV": 0.473}, "etchant_with_its_waters": {"molecules": "HSO₄⁻ + H₃O⁺ + 2 H₂O", "highest_filled_eV": -10.471, "imaginary_modes_counted_as_real_per_cm": ["7i"]}}, "mechanism": "binding first: the metal takes a new group, beside its waters or in place of one, and the bond breaks afterwards", "lowest_path_found": [{"point": "the reactants' complex", "molecules": "Ti₂H₁₅NO₉²⁺ + SO₄²⁻", "free_energy_at_25_C_kJ_per_mol": {"ωB97M-V": -87.8, "PBE0-D3(BJ)": -69.0, "r²SCAN-D4": -80.0, "LC-ωPBE-D3(BJ)": -85.3, "ωB97M-V in C-PCM": -100.0}, "energy_without_thermal_terms_by_ωB97M-V_kJ_per_mol": -177.1, "centre": "Ti6", "centre's_charge": 1.49, "centre's_neighbours": [{"atoms": "Ti6–N5", "group": "NH₂(Ti), which leaves", "length_ang": 2.072, "bond_order": 0.6, "charge": -0.91, "hydrogen_bonds_accepted": 0}, {"atoms": "Ti6–O7", "group": "OH", "length_ang": 1.808, "bond_order": 1.07, "charge": -0.73, "hydrogen_bonds_accepted": 0, "angle_from_the_leaving_atom": 101}, {"atoms": "Ti6–O8", "group": "OH₂", "length_ang": 2.165, "bond_order": 0.31, "charge": -0.69, "hydrogen_bonds_accepted": 0, "angle_from_the_leaving_atom": 163}, {"atoms": "Ti6–O9", "group": "OH", "length_ang": 1.764, "bond_order": 1.25, "charge": -0.67, "hydrogen_bonds_accepted": 0, "angle_from_the_leaving_atom": 94}, {"atoms": "Ti6–O16", "group": "OH₂", "length_ang": 2.171, "bond_order": 0.29, "charge": -0.72, "hydrogen_bonds_accepted": 0, "angle_from_the_leaving_atom": 86}, {"atoms": "Ti6–O17", "group": "OH₂", "length_ang": 2.15, "bond_order": 0.32, "charge": -0.73, "hydrogen_bonds_accepted": 0, "angle_from_the_leaving_atom": 82}]}, {"point": "saddle 1", "what": "Between the two ends of its descents, Ti6–O10 forms.", "unstable_mode_per_cm": "54i", "that_mode_mostly_changes": ["Ti6–O10"], "free_energy_at_25_C_kJ_per_mol": {"ωB97M-V": -70.6, "PBE0-D3(BJ)": -52.5, "r²SCAN-D4": -62.3, "LC-ωPBE-D3(BJ)": -68.6, "ωB97M-V in C-PCM": -88.8}, "energy_without_thermal_terms_by_ωB97M-V_kJ_per_mol": -157.5, "centre": "Ti6", "centre's_charge": 1.4, "centre's_neighbours": [{"atoms": "Ti6–N5", "group": "NH₂(Ti), which leaves", "length_ang": 2.138, "bond_order": 0.46, "charge": -0.91, "hydrogen_bonds_accepted": 0}, {"atoms": "Ti6–O7", "group": "O", "length_ang": 1.636, "bond_order": 1.98, "charge": -0.65, "hydrogen_bonds_accepted": 0, "angle_from_the_leaving_atom": 103}, {"atoms": "Ti6–O9", "group": "OH₂", "length_ang": 2.111, "bond_order": 0.36, "charge": -0.72, "hydrogen_bonds_accepted": 0, "angle_from_the_leaving_atom": 152}, {"atoms": "Ti6–O10", "group": "O(S)", "length_ang": 3.023, "bond_order": 0.04, "charge": -1.0, "hydrogen_bonds_accepted": 2, "angle_from_the_leaving_atom": 80}, {"atoms": "Ti6–O16", "group": "OH", "length_ang": 1.891, "bond_order": 0.77, "charge": -0.81, "hydrogen_bonds_accepted": 1, "angle_from_the_leaving_atom": 93}, {"atoms": "Ti6–O17", "group": "OH₂", "length_ang": 2.152, "bond_order": 0.31, "charge": -0.71, "hydrogen_bonds_accepted": 0, "angle_from_the_leaving_atom": 86}]}, {"point": "intermediate 1", "what": "an intermediate with the bond whole, and a new group other than water on the metal", "molecules": "Ti₂H₁₁NSO₁₁ + 2 H₂O", "free_energy_at_25_C_kJ_per_mol": {"ωB97M-V": -96.2, "PBE0-D3(BJ)": -85.6, "r²SCAN-D4": -94.6, "LC-ωPBE-D3(BJ)": -90.2, "ωB97M-V in C-PCM": -129.0}, "energy_without_thermal_terms_by_ωB97M-V_kJ_per_mol": -172.3, "centre": "Ti6", "centre's_charge": 1.46, "centre's_neighbours": [{"atoms": "Ti6–N5", "group": "NH₂(Ti), which leaves", "length_ang": 2.113, "bond_order": 0.51, "charge": -0.91, "hydrogen_bonds_accepted": 0}, {"atoms": "Ti6–O7", "group": "OH₂", "length_ang": 2.148, "bond_order": 0.33, "charge": -0.71, "hydrogen_bonds_accepted": 0, "angle_from_the_leaving_atom": 166}, {"atoms": "Ti6–O8", "group": "OH", "length_ang": 1.817, "bond_order": 1.06, "charge": -0.73, "hydrogen_bonds_accepted": 0, "angle_from_the_leaving_atom": 98}, {"atoms": "Ti6–O9", "group": "OH", "length_ang": 1.769, "bond_order": 1.23, "charge": -0.69, "hydrogen_bonds_accepted": 0, "angle_from_the_leaving_atom": 94}, {"atoms": "Ti6–O14", "group": "O(S)", "length_ang": 2.018, "bond_order": 0.45, "charge": -0.94, "hydrogen_bonds_accepted": 0, "angle_from_the_leaving_atom": 88}, {"atoms": "Ti6–O15", "group": "OH₂", "length_ang": 2.18, "bond_order": 0.28, "charge": -0.72, "hydrogen_bonds_accepted": 0, "angle_from_the_leaving_atom": 85}]}, {"point": "saddle 2", "what": "Between the two ends of its descents, Ti6–O12 forms.", "unstable_mode_per_cm": "125i", "that_mode_mostly_changes": ["Ti6–O12"], "free_energy_at_25_C_kJ_per_mol": {"ωB97M-V": -83.2, "PBE0-D3(BJ)": -64.0, "r²SCAN-D4": -75.0, "LC-ωPBE-D3(BJ)": -77.6, "ωB97M-V in C-PCM": -111.9}, "energy_without_thermal_terms_by_ωB97M-V_kJ_per_mol": -163.4, "centre": "Ti6", "centre's_charge": 1.49, "centre's_neighbours": [{"atoms": "Ti6–N5", "group": "NH₂(Ti), which leaves", "length_ang": 2.083, "bond_order": 0.57, "charge": -0.92, "hydrogen_bonds_accepted": 0}, {"atoms": "Ti6–O7", "group": "OH₂", "length_ang": 2.118, "bond_order": 0.35, "charge": -0.71, "hydrogen_bonds_accepted": 0, "angle_from_the_leaving_atom": 165}, {"atoms": "Ti6–O9", "group": "OH", "length_ang": 1.793, "bond_order": 1.11, "charge": -0.71, "hydrogen_bonds_accepted": 0, "angle_from_the_leaving_atom": 99}, {"atoms": "Ti6–O12", "group": "O(S)", "length_ang": 2.658, "bond_order": 0.11, "charge": -0.99, "hydrogen_bonds_accepted": 1, "angle_from_the_leaving_atom": 89}, {"atoms": "Ti6–O13", "group": "O(S)", "length_ang": 2.006, "bond_order": 0.52, "charge": -0.93, "hydrogen_bonds_accepted": 0, "angle_from_the_leaving_atom": 87}, {"atoms": "Ti6–O16", "group": "OH", "length_ang": 1.787, "bond_order": 1.12, "charge": -0.74, "hydrogen_bonds_accepted": 0, "angle_from_the_leaving_atom": 88}]}, {"point": "intermediate 2", "what": "an intermediate with the bond whole, and a new group other than water on the metal", "molecules": "Ti₂H₁₃NSO₁₂ + H₂O", "free_energy_at_25_C_kJ_per_mol": {"ωB97M-V": -101.1, "PBE0-D3(BJ)": -78.6, "r²SCAN-D4": -91.3, "LC-ωPBE-D3(BJ)": -94.0, "ωB97M-V in C-PCM": -130.0}, "energy_without_thermal_terms_by_ωB97M-V_kJ_per_mol": -180.4, "centre": "Ti6", "centre's_charge": 1.46, "centre's_neighbours": [{"atoms": "Ti6–N5", "group": "NH₂(Ti), which leaves", "length_ang": 2.093, "bond_order": 0.56, "charge": -0.91, "hydrogen_bonds_accepted": 0}, {"atoms": "Ti6–O7", "group": "OH₂", "length_ang": 2.125, "bond_order": 0.35, "charge": -0.71, "hydrogen_bonds_accepted": 0, "angle_from_the_leaving_atom": 172}, {"atoms": "Ti6–O9", "group": "OH", "length_ang": 1.82, "bond_order": 1.03, "charge": -0.75, "hydrogen_bonds_accepted": 0, "angle_from_the_leaving_atom": 97}, {"atoms": "Ti6–O12", "group": "O(S)", "length_ang": 2.079, "bond_order": 0.41, "charge": -0.93, "hydrogen_bonds_accepted": 1, "angle_from_the_leaving_atom": 91}, {"atoms": "Ti6–O13", "group": "O(S)", "length_ang": 2.223, "bond_order": 0.29, "charge": -0.98, "hydrogen_bonds_accepted": 0, "angle_from_the_leaving_atom": 84}, {"atoms": "Ti6–O16", "group": "OH", "length_ang": 1.783, "bond_order": 1.16, "charge": -0.72, "hydrogen_bonds_accepted": 0, "angle_from_the_leaving_atom": 88}]}, {"point": "saddle 3", "what": "Between the two ends of its descents, Ti6–N5 breaks.", "unstable_mode_per_cm": "78i", "that_mode_mostly_changes": ["N5–Ti6"], "free_energy_at_25_C_kJ_per_mol": {"ωB97M-V": -71.6, "PBE0-D3(BJ)": -51.0, "r²SCAN-D4": -67.6, "LC-ωPBE-D3(BJ)": -57.2, "ωB97M-V in C-PCM": -101.1}, "energy_without_thermal_terms_by_ωB97M-V_kJ_per_mol": -133.7, "centre": "Ti6", "centre's_charge": 1.47, "centre's_neighbours": [{"atoms": "Ti6–N5", "group": "NH₂(Ti), which leaves", "length_ang": 3.024, "bond_order": 0.07, "charge": -0.86, "hydrogen_bonds_accepted": 0}, {"atoms": "Ti6–O7", "group": "OH", "length_ang": 1.844, "bond_order": 0.87, "charge": -0.78, "hydrogen_bonds_accepted": 1, "angle_from_the_leaving_atom": 79}, {"atoms": "Ti6–O8", "group": "OH", "length_ang": 1.815, "bond_order": 1.03, "charge": -0.75, "hydrogen_bonds_accepted": 0, "angle_from_the_leaving_atom": 174}, {"atoms": "Ti6–O9", "group": "OH", "length_ang": 1.808, "bond_order": 1.05, "charge": -0.74, "hydrogen_bonds_accepted": 0, "angle_from_the_leaving_atom": 74}, {"atoms": "Ti6–O12", "group": "O(S)", "length_ang": 2.108, "bond_order": 0.4, "charge": -0.96, "hydrogen_bonds_accepted": 0, "angle_from_the_leaving_atom": 75}, {"atoms": "Ti6–O13", "group": "O(S)", "length_ang": 2.082, "bond_order": 0.42, "charge": -0.95, "hydrogen_bonds_accepted": 0, "angle_from_the_leaving_atom": 87}]}, {"point": "the products' complex", "molecules": "TiH₇SO₉⁻ + TiH₈NO₄⁺", "free_energy_at_25_C_kJ_per_mol": {"ωB97M-V": -155.1, "PBE0-D3(BJ)": -136.9, "r²SCAN-D4": -151.9, "LC-ωPBE-D3(BJ)": -151.7, "ωB97M-V in C-PCM": -179.4}, "energy_without_thermal_terms_by_ωB97M-V_kJ_per_mol": -238.8, "centre": "Ti6", "centre's_charge": 1.47, "centre's_neighbours": [{"atoms": "Ti6–N5", "group": "NH₃(Ti), which leaves", "length_ang": 4.004, "bond_order": 0, "charge": -0.78, "hydrogen_bonds_accepted": 0}, {"atoms": "Ti6–O7", "group": "OH", "length_ang": 1.799, "bond_order": 1.1, "charge": -0.74, "hydrogen_bonds_accepted": 0}, {"atoms": "Ti6–O8", "group": "OH", "length_ang": 1.823, "bond_order": 1.02, "charge": -0.75, "hydrogen_bonds_accepted": 0}, {"atoms": "Ti6–O9", "group": "OH₂", "length_ang": 2.257, "bond_order": 0.25, "charge": -0.74, "hydrogen_bonds_accepted": 0}, {"atoms": "Ti6–O13", "group": "O(S)", "length_ang": 2.026, "bond_order": 0.47, "charge": -0.94, "hydrogen_bonds_accepted": 0}, {"atoms": "Ti6–O15", "group": "OH", "length_ang": 1.9, "bond_order": 0.75, "charge": -0.78, "hydrogen_bonds_accepted": 2}, {"atoms": "Ti6–O16", "group": "OH₂", "length_ang": 2.199, "bond_order": 0.29, "charge": -0.72, "hydrogen_bonds_accepted": 0}]}], "barrier": {"at_25_C_kJ_per_mol": {"ωB97M-V": 29.5, "PBE0-D3(BJ)": 34.6, "r²SCAN-D4": 27.0, "LC-ωPBE-D3(BJ)": 36.8, "ωB97M-V in C-PCM": 28.9}, "range_over_the_methods_kJ_per_mol": 9.8, "that_range_as_percent_of_ωB97M-V's_barrier": 33, "by_ωB97M-V_it_runs": "from intermediate 2 to saddle 3", "its_parts_by_ωB97M-V_kJ_per_mol": {"energy_in_a_vacuum": 124.9, "the_continuum": -78.2, "zero_point_energy": -13.8, "thermal_enthalpy": 2.8, "minus_T_times_entropy": -6.3}, "the_same_rise_by_the_structures'_B3LYP-D4_kJ_per_mol": 36.6}, "rates": [{"celsius": 25, "barrier_by_ωB97M-V_kJ_per_mol": 29.5, "log10_of_the_rate_per_second_with_1_mol_per_L_of_etchant_with_its_parts_together": {"ωB97M-V": 7.6, "PBE0-D3(BJ)": 6.7, "r²SCAN-D4": 8.1, "LC-ωPBE-D3(BJ)": 6.3, "ωB97M-V in C-PCM": 7.7}}, {"celsius": 80, "barrier_by_ωB97M-V_kJ_per_mol": 28.7, "log10_of_the_rate_per_second_with_1_mol_per_L_of_etchant_with_its_parts_together": {"ωB97M-V": 8.6, "PBE0-D3(BJ)": 8.0, "r²SCAN-D4": 9.1, "LC-ωPBE-D3(BJ)": 7.5, "ωB97M-V in C-PCM": 8.7}}, {"celsius": 160, "barrier_by_ωB97M-V_kJ_per_mol": 27.6, "log10_of_the_rate_per_second_with_1_mol_per_L_of_etchant_with_its_parts_together": {"ωB97M-V": 9.6, "PBE0-D3(BJ)": 9.2, "r²SCAN-D4": 10.2, "LC-ωPBE-D3(BJ)": 8.7, "ωB97M-V in C-PCM": 9.7}}], "net_reaction": {"about": "That bond's reaction with the neutral reagent, between separate molecules in the continuum with no explicit water, each at 1 mol/L but for water, which is pure. The form of [OH][Ti]([OH])([OH])[NH][Ti]([OH])([OH])[OH] that is used has NH₂(Ti)(Ti) and O(Ti) in place of the named form's NH(Ti)(Ti) and OH(Ti), since none was found that is clearly lower by ωB97M-V. The form of [NH2][Ti]([OH])([OH])[OH] that is used has NH₃(Ti) and O(Ti) in place of the named form's NH₂(Ti) and OH(Ti), since none was found that is clearly lower by ωB97M-V. Against eight measured equilibria, ωB97M-V's net reactions are 28 kJ/mol (109%) too favourable for the four in which HF replaces a borate's OH, and 6 (47%) off on average for the rest.", "smiles": "O=S(=O)(O)O + [OH][Ti]([OH])([OH])[NH][Ti]([OH])([OH])[OH] >> O=S(=O)(O)[O][Ti]([OH])([OH])[OH] + [NH2][Ti]([OH])([OH])[OH]", "free_energy_at_25_C_kJ_per_mol": {"ωB97M-V": -97.6, "PBE0-D3(BJ)": -94.6, "r²SCAN-D4": -97.3, "LC-ωPBE-D3(BJ)": -99.6, "CCSD(T)": -93.3, "ωB97M-V in C-PCM": -96.9}, "energy_without_thermal_terms_by_ωB97M-V_kJ_per_mol": -90.7}, "other_saddles_or_held_points": {"about": "These are the structures' own B3LYP-D4 energies, with no thermal terms, above the reactants' complex. None is on the paths above.", "list": [{"between": ["the products' complex", "intermediate 1"], "is_a_saddle": true, "energy_kJ_per_mol": 40.3, "changing_bonds_ang": ["N–Ti 3.56"]}, {"between": ["intermediate 1", "an intermediate with the bond whole, and a new group other than water on the metal"], "is_a_saddle": true, "energy_kJ_per_mol": 52.2, "changing_bonds_ang": ["O–H 1.19", "O–H 1.23"]}, {"between": ["the reactants' complex", "an intermediate with the bond whole, and a new group other than water on the metal"], "is_a_saddle": true, "energy_kJ_per_mol": 61.4, "changing_bonds_ang": ["Ti–O 3.43"]}]}, "starts_in_the_search": 8225, "series": ["M(OH)₃–NHM(OH)₃, in which what changes is the element M", "Ti(OH)₂–NHTi(OH)₃, with OH or OOH on the centre, in which what changes is the number of OOH groups on the centre", "Ti(OH)₃–NHTi(OH)₃ with each etchant"], "structures_ang": {"the separate cluster": ["O -1.784 1.946 2.010", "Ti -0.697 1.406 0.672", "O -1.638 1.159 -0.832", "O 0.791 2.394 0.496", "N 0.000 -0.473 1.007", "Ti 0.756 -1.476 -0.692", "O 0.204 -3.247 -0.620", "O 2.405 -1.331 -0.642", "O 0.018 -0.562 -2.168", "H -1.512 2.512 2.752", "H -1.165 0.615 -1.519", "H 1.281 2.616 -0.314", "H 0.718 -0.446 1.741", "H 0.811 -3.989 -0.480", "H -0.771 -1.042 1.382", "H 0.583 -0.082 -2.792"], "the reactants' complex": ["O -1.670 1.791 -1.532", "Ti -0.532 2.004 0.218", "O -0.430 3.613 0.510", "O -1.912 1.426 1.413", "N 0.909 1.009 1.437", "Ti 0.784 -1.057 1.365", "O 1.773 -1.523 2.805", "O 0.027 -3.084 1.289", "O 1.857 -1.205 -0.027", "O 1.499 -0.297 -2.491", "S 0.290 -0.744 -3.282", "O 0.710 -1.334 -4.552", "O -0.446 -1.741 -2.447", "O -0.578 0.446 -3.505", "O 1.129 1.935 -1.164", "O -0.803 -0.769 -0.089", "O -0.949 -0.684 2.581", "H -2.040 2.602 -1.917", "H -1.259 1.266 -2.293", "H -2.340 2.095 1.968", "H 1.848 1.302 1.154", "H 2.661 -1.914 2.779", "H -0.105 -3.530 2.142", "H 1.773 -0.934 -0.989", "H 0.788 1.320 2.405", "H -0.777 -3.247 0.768", "H 1.286 1.102 -1.701", "H 1.122 2.668 -1.799", "H -0.686 -1.181 -1.009", "H -1.729 -0.906 0.162", "H -1.441 0.145 2.272", "H -0.765 -0.573 3.528"], "saddle 1": ["O -0.053 1.458 -1.432", "Ti -0.869 1.842 0.494", "O -0.353 3.560 0.320", "O -1.563 1.838 2.156", "N 0.901 0.984 1.163", "Ti 1.269 -1.111 1.378", "O 2.095 -1.189 2.789", "O -1.797 0.025 0.111", "O 1.439 -3.064 0.596", "O 0.754 -0.982 -1.598", "S -0.182 -1.973 -2.252", "O -1.565 -1.454 -2.073", "O 0.144 -2.121 -3.673", "O -0.025 -3.271 -1.534", "O -2.657 2.433 -0.610", "O -0.543 -1.498 1.756", "O 2.852 -0.845 -0.056", "H 0.294 0.520 -1.577", "H -0.183 4.094 -0.472", "H 0.634 2.071 -1.738", "H 1.652 1.376 0.587", "H 0.876 -3.210 -0.234", "H -1.473 -0.637 0.801", "H 2.335 -3.366 0.377", "H 1.053 1.366 2.102", "H -1.821 1.091 2.721", "H -2.976 3.341 -0.482", "H -3.430 1.850 -0.528", "H -1.749 -0.464 -0.762", "H -0.847 -1.735 2.644", "H 3.409 -0.051 -0.050", "H 2.378 -0.878 -0.923"], "intermediate 1": ["O 0.383 4.035 -1.101", "Ti 0.202 2.234 -0.991", "O -1.288 1.828 -1.876", "O 1.747 1.451 -1.454", "N -0.202 1.816 0.962", "Ti -0.216 -0.211 1.558", "O -0.507 -2.332 1.731", "O -0.909 0.021 3.221", "O 1.514 -0.228 1.929", "O -0.344 -1.970 -2.411", "S 0.594 -1.786 -1.298", "O 0.762 -3.015 -0.504", "O 1.898 -1.272 -1.773", "O 0.006 -0.716 -0.383", "O -2.278 -0.213 0.854", "O 3.597 -0.814 0.408", "O -2.570 -0.508 -1.827", "H 1.241 4.483 -1.017", "H -1.782 0.965 -1.950", "H 1.880 0.498 -1.682", "H 0.482 2.302 1.553", "H -0.218 -2.725 2.571", "H -1.838 -0.066 3.487", "H 2.340 -0.403 1.383", "H -3.380 -0.699 -2.324", "H -0.027 -2.809 1.003", "H -2.922 0.418 1.210", "H -2.462 -0.315 -0.115", "H 3.130 -1.005 -0.436", "H 4.158 -0.047 0.218", "H -1.880 -1.146 -2.133", "H -1.114 2.230 1.186"], "saddle 2": ["O -1.061 0.489 4.105", "Ti 0.096 -0.469 2.508", "O -1.708 0.951 1.511", "O -1.202 -1.802 2.117", "N 1.121 -0.954 0.681", "Ti 0.346 -1.146 -1.244", "O -0.727 -0.903 -3.053", "O -0.047 1.001 -4.726", "O 1.451 -2.416 -1.861", "O 1.149 2.490 -0.211", "S 0.523 1.805 -1.347", "O -0.802 1.237 -0.984", "O 1.339 0.541 -1.681", "O 0.470 2.648 -2.537", "O 1.004 1.472 2.268", "O -1.098 -1.915 -0.525", "O 1.131 -1.146 3.590", "H -0.581 0.766 4.903", "H -2.505 0.405 1.430", "H -1.105 -2.681 2.515", "H 1.994 -0.421 0.631", "H -1.693 -0.847 -2.970", "H -1.426 1.127 0.581", "H 1.307 -3.376 -1.831", "H 0.193 1.700 -4.077", "H 1.417 -1.915 0.892", "H 1.896 1.550 2.643", "H 1.050 1.874 1.358", "H -1.276 -1.919 0.464", "H 0.770 0.812 -5.212", "H -1.572 1.259 3.804", "H -0.454 -0.217 -3.741"], "intermediate 2": ["O 1.090 0.753 4.005", "Ti 1.432 -0.279 2.097", "O -0.770 0.917 1.935", "O 0.265 -1.742 2.447", "N 1.483 -0.812 0.024", "Ti -0.175 -1.146 -1.209", "O -1.890 -1.198 -2.463", "O -3.297 0.923 -3.123", "O 0.609 -2.349 -2.327", "O 0.787 2.473 -0.938", "S -0.091 1.605 -1.717", "O -0.935 0.738 -0.765", "O 0.668 0.515 -2.422", "O -0.955 2.353 -2.618", "O 1.918 1.707 1.394", "O -0.892 -2.110 0.108", "O 2.922 -0.780 2.573", "H 0.183 1.035 4.208", "H -1.456 0.338 2.298", "H 0.637 -2.559 2.813", "H 2.157 -0.217 -0.466", "H -2.484 -0.418 -2.689", "H -0.952 0.948 0.970", "H 0.975 -2.110 -3.194", "H -3.983 1.157 -2.479", "H 1.932 -1.734 0.054", "H 2.868 1.885 1.311", "H 1.503 2.017 0.548", "H -0.560 -2.054 1.058", "H -2.582 1.584 -2.990", "H 1.434 0.323 4.805", "H -1.841 -1.763 -3.250"], "saddle 3": ["O -2.096 -2.199 -1.994", "Ti -1.450 -0.715 -1.077", "O 2.821 -0.103 -1.765", "O -2.739 -0.467 0.151", "N -0.168 -1.400 0.148", "Ti 1.416 0.534 1.850", "O 1.557 1.312 0.185", "O 2.451 1.547 2.944", "O 2.403 -0.980 1.775", "O -2.277 0.176 2.745", "S -0.982 0.686 3.184", "O 0.078 -0.412 3.177", "O -0.365 1.579 2.109", "O -1.044 1.356 4.467", "O -0.866 1.388 -0.877", "O 0.250 -0.629 -2.451", "O -2.456 0.339 -2.797", "H -1.593 -3.027 -1.988", "H 3.333 -0.871 -1.465", "H -2.622 -0.150 1.080", "H 0.722 -1.795 -0.159", "H 3.375 0.337 -2.430", "H 2.400 2.517 2.920", "H 2.166 -1.919 1.768", "H -3.231 -0.103 -3.180", "H -0.424 -1.779 1.059", "H 0.071 1.434 -0.525", "H -1.399 1.825 -0.194", "H 1.188 -0.420 -2.206", "H 0.077 -0.183 -3.294", "H -2.707 1.268 -2.666", "H 2.111 0.854 -0.495"], "the products' complex": ["O -0.680 2.663 0.453", "Ti -0.746 1.647 2.017", "O -1.244 2.519 3.312", "O -0.508 -0.424 2.339", "N -2.703 0.868 1.453", "Ti -0.490 -0.730 -1.476", "O -1.268 0.891 -1.507", "O -1.454 -1.584 -2.766", "O 0.757 -2.611 -1.462", "O 3.055 0.612 0.816", "S 2.577 -0.208 -0.310", "O 2.876 -1.637 -0.104", "O 1.061 -0.053 -0.361", "O 3.114 0.274 -1.597", "O -1.286 -1.445 0.094", "O 0.911 -0.197 -3.084", "O 1.301 1.745 2.393", "H -0.964 3.588 0.398", "H -1.051 1.628 -0.875", "H -0.760 -0.948 1.505", "H -3.305 1.607 1.081", "H -1.571 -2.372 0.082", "H -1.224 -2.389 -3.254", "H 1.004 -2.943 -2.340", "H 1.970 1.289 1.799", "H 1.024 -0.861 -3.782", "H 0.375 -0.722 2.610", "H 1.606 -2.479 -0.972", "H -2.613 0.145 0.731", "H 1.818 0.018 -2.746", "H 1.616 1.665 3.307", "H -3.199 0.446 2.243"]}, "run_times": ["search by a learned potential (OrbMol-v2) plus a model of solvation (32 atoms): 646 s on 32 vCPUs (Intel Xeon).", "convergence of saddles, with the descents to their ends, by B3LYP-D4 in C-PCM water, in PySCF, 16 runs (32 atoms): 260 to 4,417 s each on 16 vCPUs (AMD EPYC, Intel Xeon).", "relaxation of the lowest candidates by B3LYP-D4 in C-PCM water, in PySCF, 10 runs (32 atoms): 469 to 1,439 s each on 16 vCPUs (AMD EPYC, Intel Xeon).", "search by a learned potential (OrbMol-v2) plus a model of solvation, 11 runs (10 to 32 atoms): 38 to 1,817 s each on 16 vCPUs (AMD EPYC, Intel Xeon).", "vibrations by B3LYP-D4 in C-PCM water, in PySCF, 9 runs (32 atoms): 1,449 to 2,787 s each on 32 vCPUs (AMD EPYC, Intel Xeon).", "def2-TZVPD single points in PySCF, in four functionals in SMD water, and in ωB97M-V also in C-PCM and a vacuum, 16 runs (32 atoms): 925 to 1,486 s each on 16 vCPUs (AMD EPYC, Intel Xeon).", "relaxation of the lowest candidates by B3LYP-D4 in C-PCM water, in PySCF, 3 runs (13 to 16 atoms): 279 to 318 s each on 8 vCPUs (AMD EPYC).", "vibrations by B3LYP-D4 in C-PCM water, in PySCF, 5 runs (13 to 16 atoms): 167 to 346 s each on 16 vCPUs (AMD EPYC, Intel Xeon).", "def2-TZVPD single points in PySCF, in four functionals in SMD water, and in ωB97M-V also in C-PCM and a vacuum, 7 runs (7 to 16 atoms): 83 to 604 s each on 4 vCPUs (AMD EPYC).", "relaxation of the lowest candidates by B3LYP-D4 in C-PCM water, in PySCF, 4 runs (7 to 16 atoms): 43 to 240 s each on 4 vCPUs (AMD EPYC).", "search by a learned potential (OrbMol-v2) plus a model of solvation, 2 runs (7 to 10 atoms): 141 to 238 s each on 4 vCPUs (AMD EPYC).", "vibrations by B3LYP-D4 in C-PCM water, in PySCF, 2 runs (7 to 10 atoms): 86 to 167 s each on 4 vCPUs (AMD EPYC, Intel Xeon)."]}